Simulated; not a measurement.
{"formula": "Sc3RhIn2", "space_group": "Cmmm", "property": "optical response and colour of a metal", "method": {"name": "r²SCAN", "program": "dft", "known_error": "In our tests on 21 metals, its reflectance near 633 nm missed the measured one by 4 percentage points in the median, but by 19 to 28 in copper, TiN and AuAl₂, and in an earlier test by 38 in VN."}, "notes": ["The spectrum is that of independent particles, without local fields or spin–orbit coupling. The free electrons' damping isn't calculated, but taken as 0.1 eV. The transitions between bands are smeared by 0.1 eV, and their lifetimes, which would smooth peaks and dips, are left out.", "A reflectance is a flat surface's at normal incidence, and the colour is that of its mirror reflection in daylight. They and ε are means over polarisations. The film is free-standing and has that mean ε, and the sunlight is AM1.5G. The sphere is far smaller than the wavelength, and a value for a range is a mean over photon energy.", "The lowest plasmon is taken as the first energy at which ε₁ rises through zero with an ε₂ under 2, or under 5 if that zero is sharp. The strongest peak of energy loss can lie far higher. Over 8 eV ε₁ often grazes zero, so the plasmon can be many eV wide, and another zero could have counted. Its energy hasn't been tested against measurement."], "values": {"unscreened_plasma_energy_of_free_electrons_eV": 2.87, "least_unscreened_plasma_energy_over_polarisations_eV": 2.42, "polarisation_of_plasmon_and_onset": "along a", "lowest_plasmon_eV": 12.86, "interband_onset_eV": null, "reflectance_percent": {"450 nm": 47, "550 nm": 46, "633 nm": 48, "650 nm": 49}, "permittivity_at_633_nm": {"ε1": 2.1, "ε2": 16}, "interband_ε2": {"0.5 eV": 69, "0.75 eV": 47, "1 eV": 29, "1.25 eV": 22, "1.5 eV": 19, "2 eV": 16, "3 eV": 16, "5 eV": 9.6}, "colour_CIELAB": {"L*": 74, "a*": 2, "b*": 0, "C*": 2}, "sunlight_absorbed_by_an_opaque_piece_percent": 46, "daylight_through_a_10_nm_film_percent": 29, "width_of_hyperbolic_range_eV": 0.0, "absorption_of_a_small_sphere_in_water_um2_per_um3": {"400 to 700 nm": 15, "700 to 1350 nm": 6.6}, "mean_interband_ε2_from_800_to_2500_nm": 35}, "structure": {"cell": {"a": 4.814, "b": 14.63, "c": 6.972}, "sites": [["Sc", "4k", 0, 0, 0.2389], ["Sc", "8n", 0, 0.3246, 0.2183], ["Rh", "4i", 0, 0.1464, 0], ["In", "2b", 0.5, 0, 0], ["In", "2c", 0.5, 0, 0.5], ["In", "4j", 0, 0.1654, 0.5]], "relaxed_in": "r²SCAN", "starting_structure": "a calculated one from the Alexandria database"}, "ground_state": {"method": "r²SCAN", "program": "dft", "energy_above_hull_meV_per_atom": 62, "magnetic_order": "none"}, "notes_on_the_results": {"notes": ["The free electrons' plasma energy is 2.87 eV (3.1 along a, 3.0 along b and 2.4 along c). The plasmon is given for light polarised along a, where the crystal conducts best. That polarisation's ε₁ first rises through zero at 1.52 eV, but with an ε₂ of 17 that is too damped to count as a plasmon. The lowest zero that is sharp, or has little loss, is the plasmon at 12.86 eV.", "For light polarised along a, the ε₂ of the transitions between bands is already over 1 at 0.3 eV, the lowest energy that is looked at, so no onset is given. A clear window, in which it stays under 1 just above the plasmon, is looked for only where the plasmon lies under 5 eV.", "The absorption of a small sphere of it in water has no strong, clear peak between 0.5 and 5 eV, but rises to 56 μm² per μm³ by 5 eV. The sphere's plasmon needs ε₁ near −3.5 and a small ε₂.", "From 3.14 eV to 4.24 eV, ε₁ is negative for one polarisation and positive for another, and that is the widest of several such stretches. But to count as hyperbolic it has to be larger in size than ε₂ in both, and no such range is 0.05 eV wide. Within that stretch it comes nearest at 3.92 eV, where ε is 1.1 + 12i along a, −0.97 + 12i along b and −0.24 + 12i along c."]}, "run_times": {"this_property": ["r²SCAN single point with independent-particle optics (12 atoms, 270 k-points, 135-point k-mesh for the optics, 188 bands, k·p interpolation between the k-points): 2.1 min on 4 vCPUs (AMD EPYC)."]}}